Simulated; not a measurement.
{"formula": "Ge0.244Sn0.756Te", "space_group": "Fm-3m", "property": "random alloy", "of": {"alloy": "Ge1-xSnxTe", "x": 0.756}, "method": {"name": "r²SCAN+rVV10 on a special quasirandom cell of 90 atoms, at 0 K and without the entropy of mixing; the gap is HSE06's without spin–orbit coupling, self-consistent on one k-point, plus what a dense mesh adds in the end members, and with degenerate band edges averaged", "program": "The DFT code, and icet 4.0 for the arrangement", "known_error": "We have no test on such alloys, and in our tests on seven alloys with a gap and no moments, whose interaction parameters were between 0 and 0.25 eV, those lay 0.03 eV from measured or fitted values on average, usually above."}, "notes": ["The distances are means over each shared site's 6 nearest atoms in the structure that is given, and leave out any bond that the cell has formed since.", "The formation energy is relative to diamond Ge, grey Sn and trigonal Te."], "caution": "Some of these results are doubtful; see the notes after them.", "values": {"band_gap_eV": null, "end_members_gaps_in_this_structure_eV": {"GeTe": 0.42, "SnTe": 0.17}, "mixing_energy_meV_per_atom": 5.5, "interaction_parameter_eV_per_shared_site": 0.06, "formation_energy_eV_per_atom": -0.213, "density_g_per_cm3": 6.31, "volume_Å3_per_atom": 30.94, "volume_above_vegards_law_percent": 2.2, "mean_lengths_of_the_given_structures_bonds_Å": {"Ge–Te": 3.09, "Sn–Te": 3.17}}, "structure": {"cell": {"a": 6.28}, "sites": [[{"Ge": 0.244, "Sn": 0.756}, "4a", 0, 0, 0], ["Te", "4b", 0.5, 0.5, 0.5]], "relaxed_in": "r²SCAN+rVV10", "starting_structure": "one between the relaxed GeTe and SnTe, both begun in the structure of GeTe, which is a calculated one from the Materials Project"}, "ground_state": {"method": "r²SCAN+rVV10", "program": "dft", "energy_above_hull_meV_per_atom": 18}, "notes_on_the_results": {"notes": ["The cell didn't keep the structure that is given, since the atoms of one kind of site moved 0.12 Å together, so its values are those of a distorted form.", "Its gap in HSE06 has no value. Taken as they stand, this cell's levels give 0.62 eV, but that is 0.4 eV above the line between the end members' gaps, which may come from a distortion that they weren't free to make, or from so small a cell's lack of the clusters that would narrow it.", "By a learned potential, GeTe would distort in this structure and gain 23 meV per atom. Its energy and volume leave that out, while the alloy's cell was free to distort, so the mixing energy may be too low, and the departure from Vegard's law may be the distortion's.", "Among measured and predicted phases the hull is of SnTe (Fm-3m) and GeTe (R-3m), and lies 12 meV per atom below the end members in this structure, from which the mixing energy is taken.", "The structure is the supercell's average, in GeTe's symmetry, and the atoms lie up to 0.28 Å from its sites. A learned potential took the relaxation's first steps, and DFT finished it."]}, "run_times": {"this_property": ["r²SCAN+rVV10 single point, 3 runs (2 atoms): from 3 s (6×6×6 k-mesh, spin-polarised) to 5 s (6×6×6 k-mesh) on 4 vCPUs (AMD EPYC), summing to 11 s.", "r²SCAN+rVV10 relaxation (2 atoms, 7×7×7 k-mesh, 4 steps): 3 s on 4 vCPUs (AMD EPYC).", "r²SCAN+rVV10 single point with band energies, 6 runs (2 atoms, 432 k-points): from 2 s (bands at 34 k-points) to 4 s (bands at 3 k-points) on 4 vCPUs (AMD EPYC), summing to 16 s.", "r²SCAN+rVV10+SOC single point with band energies (2 atoms, 6×6×6 k-mesh, bands at 9 k-points): 6 s on 4 vCPUs (AMD EPYC).", "r²SCAN+rVV10+SOC single point with density of states (2 atoms, 14×14×14 k-mesh): 12 s on 16 vCPUs (AMD EPYC).", "The learned potential PET-MAD, first guess at the structure, which DFT may not use (2 atoms): 7 s on 4 vCPUs (AMD EPYC).", "r²SCAN+rVV10 single point, 4 runs (2 atoms): from 4 s (5×5×5 k-mesh, spin-polarised) to 7 s (360 k-points) on 4 vCPUs (Intel Xeon), summing to 21 s.", "r²SCAN+rVV10 relaxation (2 atoms, 7×7×7 k-mesh, 4 steps): 3 s on 4 vCPUs (Intel Xeon).", "r²SCAN+rVV10 relaxation (90 atoms, 2×2×2 k-mesh, 6 steps): 2.7 min on 16 vCPUs (Intel Xeon).", "r²SCAN+rVV10 single point with band energies, 5 runs (2 atoms): from 3 s to 5 s (both of those: 45 k-points, bands at 5 k-points) on 4 vCPUs (Intel Xeon), summing to 22 s.", "r²SCAN+rVV10 single point with band energies (90 atoms, 1 k-point, bands at 16 k-points): 3.4 min on 16 vCPUs (Intel Xeon).", "The learned potential PET-MAD, relaxations of the shaken end members, with the choice of their supercell (90 atoms): 64 s on 4 vCPUs (AMD EPYC).", "HSE06 single point with band energies (2 atoms, 7×7×7 k-mesh, bands at 5 k-points): 10 s on 16 vCPUs (AMD EPYC).", "HSE06 single point with band energies, 3 runs (2 atoms, bands at 5 k-points): from 5 s to 9 s (both of those: 45 k-points) on 16 vCPUs, summing to 21 s.", "icet and the learned potential PET-MAD, search for a special quasirandom structure, and its relaxation to start DFT from (90 atoms): 70 s on 4 vCPUs (AMD EPYC).", "r²SCAN+rVV10+SOC single point with band energies, 2 runs (2 atoms, 45 k-points, bands at 5 k-points): 7 to 8 s each on 4 vCPUs (Intel Xeon).", "r²SCAN+rVV10+SOC single point with band energies (90 atoms, 1 k-point, bands at 1 k-point): 2.1 min on 16 vCPUs (Intel Xeon).", "HSE06 single point with unfolded bands (90 atoms, 1 k-point, bands at 2 k-points): 81 min on 32 vCPUs (Intel Xeon).", "Together these used 46 vCPU-hours.", "Of these, the runs added for a random alloy's supercell (methods run: r²SCAN+rVV10, a learned potential, HSE06, r²SCAN+rVV10+SOC) used 46 vCPU-hours.", "A calculation may also rest on runs that weren't added for it.", "Its runs, timed or not, include those on its pure end members."]}}